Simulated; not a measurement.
{"material": "amorphous Ta₅₇Mg₃₃Al₁₀ oxide", "family": "amorphous high-κ oxides", "design": {"base": "Ta", "second": "Al", "second_percent": 10, "third": "Mg", "third_percent": 33, "fourth": null, "fourth_percent": 0, "nitrogen": 0}, "nominal_atomic_percent": {"Al": 3.44, "Mg": 11.36, "O": 65.58, "Ta": 19.62}, "method": "One cell of this glass, which learned potentials quenched from the melt and DFT then relaxed. One cell's values scatter about the glass's. Springs kept the hot anions from pairing. So fast a quench leaves more disorder than a real glass has, and the composition may really crystallise or unmix. VASP then calculated the cells in r²SCAN+rVV10 at one k-point, without spin. A cell counts as relaxed if no force is over 0.15 eV/Å. A learned potential proposes how the ions follow a strain or a field, and directions in which it slides are pinned. That can leave one cell's modulus a fifth too high. The moduli are Voigt's averages, an upper bound. Neighbours are counted within 1.32 times the cation's usual distance to its three nearest anions, and their means are over the cations. The mean bond length averages each kind of bond's median. The formation energy is from the elements' crystals and molecules, whose runs had their own cutoff and k-meshes, with no correction. The electrons' responses are plain r²SCAN's. The spectrum is of independent electrons on a finer mesh, with the empty bands raised by HSE06's shift. Tauc's line is fitted where α is 30,000 to 200,000 per cm, and no gap is given where it ends well below the cells' lowest transitions. The index is at 633 nm, from ε∞ in a finite field, with that spectrum's dispersion.", "check_against_measurements": {"summary": "Against measurements on dense films and bulk glasses of oxides and oxynitrides, this method's mean error, and its root-mean-square error in a change, were: density 1% low and 5% (45 cases); Young's modulus 18% low and 21% (29 cases); index 1% high and 3% (34 cases); dielectric constant κ 3% low and 37% (76 cases); Tauc gap 13% low and 23% (31 cases, and 1 with no value). Over amorphous materials of all sorts, they were 1% high and 2% for 50 bond lengths, and 1% high and 13% for 53 coordination numbers. No formation energy or thermal conductivity was compared.", "properties": {"density": {"bar": "met", "least_change_taken_as_resolved": "12%"}, "Young's modulus": {"bar": "missed, with an error in a change of 21% (23% among films), against a bar of 11% and 64% for predicting no change", "least_change_taken_as_resolved": "26%"}, "refractive index": {"bar": "missed, with an error in a change of 4.1% among films, against a bar of 3.5% and 19% for predicting no change", "least_change_taken_as_resolved": "7%"}, "dielectric constant κ": {"bar": "missed, with an error in a change of 37% (45% among films), against a bar of 15% and 90% for predicting no change", "least_change_taken_as_resolved": "57%"}, "Tauc gap": {"bar": "missed, with an error in a change of 23%, against a bar of 9% and 39% for predicting no change", "least_change_taken_as_resolved": "26%"}, "mean bond length": {"bar": "missed, with an error in a change of 2.7% among films, against a bar of 2% and 22% for predicting no change", "least_change_taken_as_resolved": "4%"}, "mean coordination number": {"bar": "missed, with an error in a change of 13% (15% among films), against a bar of 10% and 69% for predicting no change", "least_change_taken_as_resolved": "17%"}}}, "atoms_in_the_cell": {"Al": 3, "Mg": 11, "O": 63, "Ta": 19}, "density_g_per_cm3": 6.558, "youngs_modulus_gpa": 95.586, "mean_coordination": 5.333, "mean_bond_length_angstrom": 1.971, "formation_energy_ev_per_atom": -3.043, "bulk_modulus_gpa": 93.79, "shear_modulus_gpa": 35.931, "failures": [], "structure_from_the_learned_potential": {"cubic_cell_side_angstrom": 10.724, "positions_angstrom": {"Al": [[9.851, 0.332, 1.719], [7.477, 6.656, 9.441], [4.292, 5.855, 9.798]], "Mg": [[2.877, 0.919, 4.149], [10.596, 0.335, 9.184], [4.133, 9.52, 1.668], [10.283, 6.702, 9.123], [4.466, 2.235, 10.683], [1.073, 1.824, 6.637], [5.97, 4.646, 7.745], [7.494, 2.272, 0.49], [2.702, 5.459, 1.437], [6.637, 9.666, 5.175], [8.047, 1.066, 3.723]], "O": [[5.471, 4.556, 3.531], [2.785, 0.716, 6.27], [1.477, 2.331, 4.71], [6.331, 6.099, 6.414], [8.24, 0.576, 1.068], [7.377, 8.902, 6.865], [10.128, 3.032, 6.206], [4.96, 7.992, 3.01], [3.929, 0.547, 0.743], [10.284, 6.591, 2.233], [8.069, 4.193, 6.973], [2.21, 9.305, 0.897], [7.409, 7.863, 4.398], [3.548, 7.402, 10.209], [3.995, 5.543, 7.96], [6.072, 5.642, 9.464], [8.217, 0.201, 5.459], [9.804, 8.465, 6.278], [3.538, 9.071, 8.346], [10.451, 4.711, 8.737], [6.489, 0.682, 9.881], [6.968, 10.148, 3.299], [0.092, 0.791, 0.36], [1.703, 10.398, 9.466], [6.966, 8.286, 9.599], [2.363, 8.792, 5.997], [7.102, 6.399, 1.955], [1.002, 7.846, 4.163], [1.947, 4.067, 2.501], [2.536, 5.005, 10.123], [0.099, 2.227, 8.711], [0.03, 4.115, 0.536], [4.795, 1.575, 4.165], [1.036, 7.789, 8.211], [2.552, 7.178, 2.426], [8.564, 6.734, 8.028], [3.444, 6.481, 5.243], [3.78, 3.826, 5.509], [5.432, 0.267, 7.291], [1.785, 1.306, 2.304], [7.489, 2.978, 4.422], [3.024, 9.807, 3.444], [8.332, 8.718, 1.263], [9.05, 5.892, 5.269], [7.972, 3.156, 9.526], [10.003, 4.106, 3.476], [4.75, 9.1, 5.397], [5.928, 9.305, 1.024], [10.61, 9.574, 2.313], [10.665, 0.157, 7.103], [8.894, 10.027, 9.075], [8.842, 6.114, 10.511], [5.192, 2.881, 8.991], [8.231, 1.435, 7.7], [4.578, 5.385, 0.868], [2.036, 3.669, 7.671], [0.681, 7.533, 0.047], [5.786, 2.977, 1.143], [7.993, 3.981, 1.578], [1.122, 5.893, 6.324], [9.852, 1.522, 3.003], [5.973, 2.877, 6.629], [2.377, 2.309, 10.315]], "Ta": [[3.817, 10.002, 6.792], [7.441, 9.758, 10.596], [6.335, 1.623, 8.218], [9.443, 5.169, 1.283], [6.927, 8.38, 2.555], [0.768, 2.803, 3.106], [7.804, 7.109, 6.226], [5.442, 3.103, 4.84], [9.214, 3.271, 8.171], [8.927, 10.226, 7.029], [1.338, 3.73, 9.434], [3.4, 8.076, 4.094], [2.054, 0.587, 0.518], [8.975, 4.033, 5.129], [0.805, 8.015, 2.008], [2.14, 8.485, 9.649], [2.927, 5.145, 6.506], [6.08, 4.764, 1.803], [0.796, 7.742, 6.028]]}}, "structure_relaxed_by_dft": {"cubic_cell_side_angstrom": 10.668, "positions_angstrom": {"Al": [[9.799, 0.333, 1.72], [7.437, 6.64, 9.358], [4.283, 5.81, 9.729]], "Mg": [[2.852, 0.896, 4.15], [10.55, 0.326, 9.132], [4.133, 9.432, 1.663], [10.233, 6.681, 9.097], [4.387, 2.25, 0.003], [1.099, 1.84, 6.64], [5.926, 4.67, 7.66], [7.413, 2.219, 0.457], [2.737, 5.436, 1.427], [6.614, 9.647, 5.124], [7.952, 1.09, 3.609]], "O": [[5.409, 4.558, 3.534], [2.79, 0.72, 6.251], [1.46, 2.35, 4.721], [6.284, 6.122, 6.357], [8.175, 0.563, 1.103], [7.356, 8.905, 6.814], [10.061, 3.016, 6.197], [4.978, 7.888, 2.983], [3.916, 0.526, 0.744], [10.217, 6.575, 2.261], [8.002, 4.211, 6.911], [2.204, 9.232, 0.91], [7.416, 7.857, 4.363], [3.557, 7.354, 10.185], [3.966, 5.506, 7.904], [6.056, 5.603, 9.386], [8.205, 0.233, 5.347], [9.76, 8.442, 6.217], [3.559, 9.035, 8.338], [10.362, 4.703, 8.685], [6.453, 0.688, 9.851], [6.899, 10.083, 3.242], [0.081, 0.804, 0.36], [1.701, 10.34, 9.426], [6.876, 8.252, 9.479], [2.376, 8.752, 5.983], [7.261, 6.252, 2.008], [1.051, 7.817, 4.138], [1.972, 4.019, 2.446], [2.551, 4.968, 10.07], [0.063, 2.224, 8.707], [0.004, 4.152, 0.513], [4.789, 1.513, 4.156], [1.049, 7.728, 8.156], [2.572, 7.123, 2.408], [8.543, 6.721, 7.971], [3.375, 6.436, 5.247], [3.707, 3.772, 5.454], [5.438, 0.289, 7.257], [1.776, 1.265, 2.344], [7.427, 2.982, 4.378], [3.04, 9.734, 3.424], [8.309, 8.645, 1.208], [9.014, 5.885, 5.205], [7.804, 3.095, 9.392], [9.949, 4.107, 3.441], [4.76, 9.023, 5.374], [5.905, 9.201, 0.996], [10.561, 9.539, 2.326], [10.646, 0.17, 7.064], [8.85, 9.988, 9.023], [8.778, 6.105, 10.442], [5.09, 2.884, 8.977], [8.185, 1.429, 7.613], [4.611, 5.361, 0.853], [1.986, 3.641, 7.673], [0.684, 7.476, 0.052], [5.729, 2.908, 1.208], [7.952, 3.874, 1.522], [1.049, 5.822, 6.272], [9.802, 1.543, 2.984], [5.92, 2.902, 6.61], [2.334, 2.296, 10.313]], "Ta": [[3.834, 9.949, 6.769], [7.407, 9.695, 10.498], [6.293, 1.677, 8.21], [9.319, 5.19, 1.313], [6.914, 8.314, 2.529], [0.765, 2.798, 3.102], [7.786, 7.102, 6.178], [5.388, 3.076, 4.809], [9.148, 3.269, 8.101], [8.885, 10.227, 6.944], [1.27, 3.72, 9.477], [3.408, 8.005, 4.102], [2.036, 0.557, 0.558], [8.917, 4.026, 5.095], [0.817, 7.971, 2.033], [2.15, 8.432, 9.609], [2.847, 5.059, 6.495], [6.076, 4.695, 1.812], [0.806, 7.696, 6.019]]}}, "run_times": ["melt and quench on the learned potential PET-MAD-S 1.6 (with VASP's single points, to correct its pressure), 6 runs (96 to 102 atoms): 2,913 to 7,277 s each on 4 vCPUs (AMD EPYC, Intel Xeon).", "r²SCAN+rVV10 relaxation in VASP, 6 runs (96 to 102 atoms): 261 to 2,104 s each on 16 vCPUs (AMD EPYC, Intel Xeon).", "r²SCAN response to a field in VASP, 4 runs (96 to 102 atoms): 760 to 1,563 s each on 16 vCPUs (AMD EPYC, Intel Xeon).", "r²SCAN+rVV10 force constants in VASP, 4 runs (96 to 102 atoms): 384 to 679 s each on 16 vCPUs (AMD EPYC).", "r²SCAN+rVV10 elastic constants in VASP, 6 runs (96 to 102 atoms): 610 to 1,033 s each on 16 vCPUs (AMD EPYC, Intel Xeon).", "HSE06 levels in VASP, 4 runs (96 to 102 atoms): 146 to 272 s each on 16 vCPUs (AMD EPYC, Intel Xeon).", "r²SCAN optical spectrum in VASP, 4 runs (96 to 102 atoms): 370 to 864 s each on 16 vCPUs (AMD EPYC, Intel Xeon).", "r²SCAN response to a field in VASP (again, by damped steps, as the Born charges had missed their sum rule) (102 atoms): 2,857 s on 16 vCPUs (AMD EPYC)."]}